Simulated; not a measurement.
{"formula": "YTaRu2", "space_group": "P4/mmm", "property": "electric field gradients and quadrupole couplings", "method": {"name": "r²SCAN", "program": "dft", "known_error": "In our tests on 74 crystals, 83 quadrupole couplings of various elements lay typically 10% from the measured ones, and within 25% four times in five, though small ones can be far off."}, "notes": ["The gradients are for atoms at rest. Vzz is the tensor's principal value of largest size. A coupling is the size of eQVzz/h, for the isotope's tabulated quadrupole moment Q (Stone, IAEA, INDC(NDS)-0833, 2021).", "Spin–orbit coupling is left out, which can move the gradients at and beside Ta. In our tests it moved some heavy elements' by next to nothing, and Bi's in Bi₂Se₃ by over half."], "caution": "Some of these results are doubtful; see the notes after them.", "values": {"sites": {"Y": {"Vzz_1e21_V_per_m2": -3.05, "asymmetry": 0.0}, "Ta": {"Vzz_1e21_V_per_m2": -1.95, "asymmetry": 0.0, "isotope": "181Ta", "quadrupole_coupling_size_MHz": 149, "highest_NQR_line_MHz": 32.0}, "Ru": {"Vzz_1e21_V_per_m2": 3.1, "asymmetry": 0.0, "Vzz_axis": "along c (towards a neighbouring Ru)", "isotope": "101Ru", "quadrupole_coupling_size_MHz": 34.5, "highest_NQR_line_MHz": 10.3}}}, "structure": {"cell": {"a": 3.218, "c": 6.79}, "sites": [["Y", "1a", 0, 0, 0], ["Ta", "1b", 0, 0, 0.5], ["Ru", "2h", 0.5, 0.5, 0.2815]], "relaxed_in": "r²SCAN", "starting_structure": "a calculated one from the Open Quantum Materials Database"}, "ground_state": {"method": "r²SCAN", "program": "dft", "energy_above_hull_meV_per_atom": 0, "magnetic_order": "none"}, "notes_on_the_results": {"notes": ["By Löwdin's projections, Ru's d orbitals hold 7.42 electrons, and dxy + dx²−y² − (dxz + dyz)/2 − dz² is −0.03, with z along the axis of Vzz. These counts move charge from anions to cations, so they compare only between sites with like neighbours, and to about 0.03 electron. A positive imbalance makes Vzz more positive, but uneven p orbitals, which aren't counted, often outweigh it.", "At Y and Ta, a coarser mesh of k-points may change the gradient by up to a quarter, or by 0.04 × 10²¹ V/m² where it is small."]}, "run_times": {"this_property": ["r²SCAN single point with electric field gradients (4 atoms, 14,256 k-points): 15 s on 16 vCPUs (AMD EPYC).", "r²SCAN single point with electric field gradients (4 atoms, 5,408 k-points): 24 s on 4 vCPUs (AMD EPYC).", "r²SCAN single point (4 atoms, 3,072 k-points): 19 s on 4 vCPUs (AMD EPYC).", "Together these used 6.9 vCPU-minutes."]}}